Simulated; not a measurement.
{"formula": "NdScO3", "space_group": "Pnma", "property": "phonon spectrum", "method": {"name": "harmonic phonons by finite displacements in r²SCAN", "program": "Our DFT code for the forces and phonopy 4.13 for the interpolation, with our own scripts for the force constants and sums", "known_error": "In our tests of r²SCAN on insulators without moments, the highest optical frequency at Γ, without any longitudinal shift, was typically 1.3% from the measured one (91 crystals) and the entropy at 298 K 1.2% (62), with nine in ten within about 6 and 4%, but one soft polar mode was 30% too low."}, "notes": ["The force constants are from frozen waves at 8 distinct wavevectors, on a superlattice that is at least 11 Å across.", "The LO–TO splitting is from Born charges and ε∞ found by perturbation theory in our DFT code with r²SCAN.", "The sums over the modes are given whether or not the crystal survives to each temperature, and leave out anharmonicity and thermal expansion.", "The sums also lack the part of the 4f electrons that are held in the core.", "An instability between the calculated wavevectors could be missed, as could a weak one to a uniform strain.", "The Debye temperature is that of a Debye spectrum with the same mean frequency, and can lie far from the usual one, which rests on the sound waves.", "The dispersion's lines are in the reciprocal axes of the conventional cell, and run from Γ up to the wave that doubles the primitive cell. A point with * is interpolated, which is least sure for the lowest branches, and can make a real mode imaginary. At ζ = 0 the longitudinal modes have their shift for that direction.", "Wavevectors q are in the reciprocal axes of the conventional cell.", "Our tests of these vibrations against measurement had no crystal with a partly filled 4f shell in the core.", "The remaining notes are on the crystal's structure and ground state.", "Nd is calculated as trivalent, with its 4f electrons held in the core, so their moment and levels are left out. Its PAW file is pslibrary's, regenerated with an added f projector that was set by agreement with VASP.", "The gap in r²SCAN is usually too narrow, but the 4f levels that are left out, above all Pr's and Tb's, can really lie inside a wide gap, and make the real one narrower still."], "structure": {"cell": {"a": 5.8, "b": 8.019, "c": 5.578}, "sites": [["Nd", "4c", 0.0565, 0.25, 0.4844], ["Sc", "4a", 0, 0, 0], ["O", "4c", 0.4603, 0.25, 0.6081], ["O", "8d", 0.2001, 0.5571, 0.699]], "relaxed_in": "r²SCAN", "starting_structure": "a measured one from the Crystallography Open Database"}, "values": {"has_imaginary_modes": false, "highest_frequency_cm-1": 669, "optical_frequencies_at_gamma_cm-1": [91, 105, 114, 115, 117, 125, 130, 139, 150, 158, 167, 169, 191, 196, 208, 230, 233, 240, 253, 272, 281, 284, 292, 295, 297, 311, 326, 329, 334, 334, 342, 350, 363, 368, 368, 375, 385, 401, 425, 434, 438, 440, 450, 464, 467, 474, 479, 482, 482, 488, 488, 511, 515, 542, 615, 653, 669], "frequencies_at_zone_boundary_cm-1": {"q = (0, 1/2, 0)": [73, 73, 78, 78, 92, 92, 114, 114, 131, 131, 138, 138, 164, 164, 189, 189, 216, 216, 229, 229, 258, 258, 271, 271, 290, 290, 298, 298, 320, 320, 324, 324, 355, 355, 355, 355, 369, 369, 380, 380, 428, 428, 436, 436, 466, 466, 471, 471, 485, 485, 488, 488, 501, 501, 505, 505, 636, 636, 664, 664], "q = (1/2, 0, 1/2)": [75, 75, 76, 76, 99, 99, 109, 109, 110, 110, 159, 159, 176, 176, 206, 206, 224, 224, 229, 229, 245, 245, 251, 251, 254, 254, 303, 303, 314, 314, 322, 322, 347, 347, 375, 375, 376, 376, 393, 393, 407, 407, 416, 416, 449, 449, 474, 474, 484, 484, 490, 490, 506, 506, 556, 556, 627, 627, 649, 649], "q = (1/2, 1/2, 0)": [77, 77, 77, 77, 99, 99, 99, 99, 128, 128, 128, 128, 201, 201, 201, 201, 230, 230, 230, 230, 266, 266, 266, 266, 292, 292, 292, 292, 327, 327, 327, 327, 351, 351, 351, 351, 386, 386, 386, 386, 410, 410, 410, 410, 472, 472, 472, 472, 486, 486, 486, 486, 509, 509, 509, 509, 657, 657, 657, 657], "q = (1/2, 0, 0)": [84, 84, 93, 93, 101, 101, 104, 104, 120, 120, 128, 128, 170, 170, 215, 215, 215, 215, 241, 241, 258, 258, 259, 259, 292, 292, 300, 300, 307, 307, 337, 337, 354, 354, 355, 355, 377, 377, 398, 398, 400, 400, 413, 413, 471, 471, 473, 473, 481, 481, 492, 492, 508, 508, 518, 518, 651, 651, 655, 655], "q = (0, 1/2, 1/2)": [87, 87, 92, 92, 96, 96, 102, 102, 110, 110, 124, 124, 184, 184, 188, 188, 233, 233, 250, 250, 257, 257, 265, 265, 280, 280, 292, 292, 324, 324, 339, 339, 344, 344, 344, 344, 378, 378, 380, 380, 411, 411, 413, 413, 462, 462, 469, 469, 477, 477, 483, 483, 518, 518, 537, 537, 651, 651, 660, 660], "q = (0, 0, 1/2)": [88, 88, 88, 88, 89, 89, 102, 102, 116, 116, 142, 142, 170, 170, 189, 189, 227, 227, 237, 237, 249, 249, 268, 268, 273, 273, 307, 307, 323, 323, 333, 333, 344, 344, 358, 358, 365, 365, 396, 396, 404, 404, 413, 413, 459, 459, 471, 471, 474, 474, 483, 483, 522, 522, 538, 538, 651, 651, 655, 655], "q = (1/2, 1/2, 1/2)": [89, 89, 89, 89, 96, 96, 96, 96, 125, 125, 125, 125, 211, 211, 211, 211, 223, 223, 223, 223, 233, 233, 233, 233, 297, 297, 297, 297, 314, 314, 314, 314, 367, 367, 367, 367, 386, 386, 386, 386, 401, 401, 401, 401, 464, 464, 464, 464, 485, 485, 485, 485, 531, 531, 531, 531, 643, 643, 643, 643]}, "dispersion_cm-1": {"(ζ, 0, 0)": {"ζ = 0": [0, 0, 0, 91, 107, 113, 115, 117, 125, 130, 139, 150, 158, 167, 169, 191, 208, 216, 230, 233, 247, 253, 272, 281, 292, 295, 297, 298, 311, 326, 329, 334, 342, 349, 363, 368, 368, 375, 385, 401, 410, 434, 438, 440, 450, 463, 464, 467, 474, 479, 481, 488, 488, 511, 515, 540, 615, 653, 663, 669], "ζ = 1/4*": [50, 57, 83, 95, 100, 112, 114, 115, 117, 120, 128, 141, 160, 173, 187, 196, 214, 226, 227, 233, 255, 259, 262, 277, 281, 296, 298, 299, 309, 332, 335, 339, 345, 353, 354, 359, 373, 374, 377, 398, 410, 420, 427, 431, 461, 466, 474, 478, 478, 480, 481, 486, 491, 506, 522, 532, 627, 653, 660, 667], "ζ = 1/2": [84, 84, 93, 93, 101, 101, 104, 104, 120, 120, 128, 128, 170, 170, 215, 215, 215, 215, 241, 241, 258, 258, 259, 259, 292, 292, 300, 300, 307, 307, 337, 337, 354, 354, 355, 355, 377, 377, 398, 398, 400, 400, 413, 413, 471, 471, 473, 473, 481, 481, 492, 492, 508, 508, 518, 518, 651, 651, 655, 655]}, "(0, ζ, 0)": {"ζ = 0": [0, 0, 0, 91, 105, 113, 115, 117, 125, 130, 139, 158, 167, 169, 184, 195, 196, 208, 230, 233, 240, 253, 272, 281, 284, 292, 297, 311, 316, 326, 329, 334, 342, 350, 353, 363, 368, 375, 385, 401, 425, 434, 438, 440, 450, 451, 464, 467, 474, 479, 482, 488, 488, 511, 515, 542, 615, 646, 653, 669], "ζ = 1/4*": [39, 42, 64, 92, 98, 104, 112, 115, 123, 128, 141, 150, 167, 167, 186, 194, 205, 210, 230, 237, 246, 252, 274, 279, 280, 285, 303, 309, 318, 324, 327, 330, 343, 352, 355, 366, 368, 371, 377, 394, 425, 433, 435, 438, 456, 464, 471, 471, 475, 476, 484, 488, 490, 508, 512, 528, 623, 643, 657, 668], "ζ = 1/2": [73, 73, 78, 78, 92, 92, 114, 114, 131, 131, 138, 138, 164, 164, 189, 189, 216, 216, 229, 229, 258, 258, 271, 271, 290, 290, 298, 298, 320, 320, 324, 324, 355, 355, 355, 355, 369, 369, 380, 380, 428, 428, 436, 436, 466, 466, 471, 471, 485, 485, 488, 488, 501, 501, 505, 505, 636, 636, 664, 664]}, "(0, 0, ζ)": {"ζ = 0": [0, 0, 0, 91, 105, 113, 115, 117, 125, 130, 139, 150, 158, 167, 191, 196, 208, 208, 230, 233, 240, 253, 272, 284, 291, 295, 297, 310, 311, 326, 334, 334, 341, 342, 350, 363, 368, 368, 385, 396, 425, 434, 438, 440, 450, 464, 467, 474, 479, 481, 482, 488, 488, 496, 511, 542, 615, 653, 661, 669], "ζ = 1/4*": [52, 55, 93, 95, 97, 107, 108, 114, 116, 117, 121, 154, 156, 180, 197, 205, 206, 207, 214, 231, 243, 269, 275, 277, 281, 286, 295, 299, 333, 336, 337, 338, 341, 348, 352, 357, 359, 371, 372, 387, 409, 422, 428, 433, 453, 461, 465, 474, 478, 481, 482, 483, 506, 511, 524, 543, 630, 651, 657, 668], "ζ = 1/2": [88, 88, 88, 88, 89, 89, 102, 102, 116, 116, 142, 142, 170, 170, 189, 189, 227, 227, 237, 237, 249, 249, 268, 268, 273, 273, 307, 307, 323, 323, 333, 333, 344, 344, 358, 358, 365, 365, 396, 396, 404, 404, 413, 413, 459, 459, 471, 471, 474, 474, 483, 483, 522, 522, 538, 538, 651, 651, 655, 655]}}, "density_of_states": {"bin_width_cm-1": 40, "percent_of_modes": [0, 3, 12, 5, 5, 8, 8, 7, 10, 9, 7, 9, 9, 3, 0, 1, 6]}, "mean_frequency_cm-1": 325, "mean_frequency_by_element_cm-1": {"Nd": 134, "Sc": 302, "O": 396}, "debye_temperature_of_the_mean_frequency_K": 623, "widest_gap_cm-1": 59, "branch_groups": [{"branches": 44, "range_cm-1": [0, 440], "kinetic_energy_percent": {"O": 48, "Nd": 27, "Sc": 25}}, {"branches": 12, "range_cm-1": [449, 556], "kinetic_energy_percent": {"O": 94}}, {"branches": 4, "range_cm-1": [615, 669], "kinetic_energy_percent": {"O": 92}}], "zero_point_energy_meV_per_atom": 60.4, "vibrational_free_energy_meV_per_atom": {"50 K": 60, "100 K": 59, "200 K": 49, "298 K": 32, "600 K": -58, "1000 K": -234}, "vibrational_entropy_J_per_K_mol_atoms": {"50 K": 1.3, "100 K": 4.9, "200 K": 13.2, "298 K": 20.5, "600 K": 35.9, "1000 K": 48.1}, "isochoric_heat_capacity_J_per_K_mol_atoms": {"50 K": 3.0, "100 K": 8.1, "200 K": 16.1, "298 K": 19.9, "600 K": 23.5, "1000 K": 24.4}, "isochoric_specific_heat_at_298_K_J_per_g_K": 0.42, "mean_on_site_force_constant_N_per_m": {"Nd": 208, "Sc": 272, "O": 166}, "rms_displacement_along_one_axis_at_298_K_Å": {"Nd": 0.069, "Sc": 0.061, "O": 0.08}, "rms_displacement_along_one_axis_at_0_K_Å": {"Nd": 0.033, "Sc": 0.039, "O": 0.057}, "rms_displacement_by_axis_at_298_K_Å": {"Nd": {"a": 0.066, "b": 0.072, "c": 0.07}, "Sc": {"a": 0.061, "b": 0.061, "c": 0.062}, "O": {"a": 0.078, "b": 0.083, "c": 0.079}}}, "measured": ["The measured highest Raman-active phonon that isn't an LO mode is 667 cm⁻¹, at room temperature, by Raman scattering, on a single crystal (Chaix-Pluchery and Kreisel, arXiv:1005.4291, 2010).", "A measured frequency includes anharmonicity, which a harmonic one leaves out, and a mode that the measurement doesn't see can lie higher.", "Measured: highest zone-centre phonon 667 cm⁻¹ (295 K, polarized Raman)."], "ground_state": {"method": "r²SCAN", "program": "our DFT code", "energy_above_hull_meV_per_atom": 0, "magnetic_order_without_4f_moments": "none"}, "notes_on_the_results": {"notes": ["The optical frequencies at Γ are without the shift of the longitudinal modes, which takes none above the highest.", "The zone's boundary is listed only where a wave doubles the cell. The softest mode there has 70% of its kinetic energy on Nd, 16% on O and 14% on Sc, and moves the atoms mostly along c. Nd moves furthest."]}, "run_times": {"this_property": ["Our DFT code, r²SCAN single point, 21 runs (20 atoms, 32 k-points): 18 to 33 s each on 4 vCPUs (AMD EPYC), summing to 8.4 min.", "Our DFT code, r²SCAN single point, 60 runs (40 atoms, 16 k-points): 15 to 47 s each on 16 vCPUs (AMD EPYC), summing to 23 min.", "Our DFT code, r²SCAN DFPT permittivity and Born charges with their ground state (20 atoms, 36 k-points, 144-point k-mesh for the field's response in a reduced basis): 2.1 min on 16 vCPUs (AMD EPYC).", "phonopy, phonon spectrum and thermal properties from given force constants (20 atoms): 4 s on 4 vCPUs (AMD EPYC).", "phonopy, phonon density of states from given force constants (20 atoms): 2 s on 4 vCPUs (AMD EPYC).", "phonopy, phonon dispersion from given force constants (20 atoms): 1 s on 4 vCPUs (AMD EPYC).", "Together these used 7.2 vCPU-hours."]}}